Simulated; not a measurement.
{"formula": "Cs4Bi2CuCl12", "space_group": "C2/m", "property": "magnetic ground state among collinear orders", "method": {"name": "r²SCAN+U+rVV10 (U = 3 eV on Cu)", "program": "dft", "known_error": "It can choose the wrong order, or give one to a crystal that really has none, and on three antiferromagnets of divalent Cu in our tests, r²SCAN with a U made the strongest coupling 1.3 to 1.9 times the measured one. Its competing phases and elements may have used any of our builds. Put on one zero, their energies agreed within 0.13 meV per atom in nine of ten, but about one magnetic run in fifty ended in another state."}, "notes": ["The moments are spins alone, and a site's is that within a sphere whose radius is about 0.4 of its atom's shortest bond.", "A label such as Cl3 counts that element's sites, in the structure's order.", "The values with spin–orbit coupling rest on a further run, with no atom moved and the spins started along c. All the others leave it out.", "In our tests on five chlorides and bromides, the gap in r²SCAN with a U was up to 1.5 eV too narrow.", "Where Cu is beyond divalent, the gap and the moments can be false: r²SCAN with a U gave both to LaCuO₃, whose films are paramagnetic metals (Wang et al., arXiv:2504.07369, 2025)."], "caution": "Some of these results are doubtful; see the notes after them.", "structure": {"cell": {"a": 13.065, "b": 7.298, "c": 13.069, "beta": 111.92}, "sites": [["Cs", "4i", 0.1231, 0, 0.3765], ["Cs", "4i", 0.3739, 0, 0.1266], ["Bi", "4i", 0.2502, 0, 0.7444], ["Cu", "2a", 0, 0, 0], ["Cl", "4i", 0.1271, 0, 0.8746], ["Cl", "4i", 0.3749, 0, 0.6264], ["Cl", "8j", 0.1113, 0.2253, 0.112], ["Cl", "8j", 0.1273, 0.2515, 0.6248]], "relaxed_in": "r²SCAN+U+rVV10 (U = 3 eV on Cu)", "starting_structure": "a guess, made by putting other elements into another crystal's structure, and relaxing or resizing it with learned potentials"}, "values": {"magnetic_order": "antiferromagnetic", "kind_of_order_is_decided_in_this_method": true, "net_moment_μB_per_formula_unit": 0.0, "site_moments_μB": {"Cu": [0.54, -0.54], "Cl3": [0.06, -0.06]}, "with_spin_orbit": {"sizes_of_spin_moments_μB": {"Cu": 0.53}}, "without_it_on_the_same_k_points": {"sizes_of_spin_moments_μB": {"Cu": 0.54}}, "list_of_orders": [{"order": "the ground state's order (spins opposed in all of the Cu–Cu pairs at 7.30 Å, half at 7.49 Å and half at 12.78 Å)", "energy_meV_per_magnetic_atom": -15.6}, {"order": "spins opposed in none of the Cu–Cu pairs at 7.30 Å, none at 7.49 Å and all at 12.78 Å", "energy_meV_per_magnetic_atom": -0.3}, {"order": "parallel spins", "energy_meV_per_magnetic_atom": 0}, {"order": "spins opposed in none of the Cu–Cu pairs at 7.30 Å, all at 7.49 Å and none at 12.78 Å", "energy_meV_per_magnetic_atom": 0.2}]}, "ground_state": {"method": "r²SCAN+U+rVV10", "program": "dft", "energy_above_hull_meV_per_atom": 2}, "notes_on_the_results": {"notes": ["By their coarse meshes of k-points, the list's energies can be several meV off.", "Spins are opposed in all of the Cu–Cu pairs at 7.30 Å and in half at 7.48 Å. The spins form alternating (1 1 −1) layers, 6.1 Å apart. With its spins parallel, the net moment is 1.00 μB per formula unit, which counts the spin outside the spheres too.", "This is the lowest state found from six collinear starts. The list's distances and energies, per Cu, are from rougher runs with fewer k-points, on the structure relaxed from parallel spins. With the two compared states relaxed and with the full k-points, this state lies 16.7 meV per Cu below parallel spins. The list leaves out further states, from +0.4 up.", "The electrons with a U may settle in several states, and this is the lowest that a search found in this cell."]}}